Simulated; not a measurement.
{"material": "amorphous Si₆₀La₂₄Al₁₆ oxynitride with 59% N", "nominal_atomic_percent": {"Al": 6.69, "La": 10.04, "N": 34.31, "O": 23.84, "Si": 25.11}, "how_its_cells_were_made": "The learned potential PET-MAD-S 1.6 cooled 6 melts of about 102 atoms (starting temperature 3600 to 4300 K) at 80 to 95 K/ps, with its pressure corrected to DFT's, to 45% of their starting temperature, and then to 300 K in a few ps. VASP, in r²SCAN+rVV10 without spin, then relaxed each glass's atoms and volume at 0 K. Springs kept the hot anions from pairing. So fast a quench leaves more disorder than a real glass has, and the composition may really crystallise or unmix.", "cell": "Number 1 of 6. One cell's values scatter about the glass's.", "atoms_in_the_cell": {"Al": 7, "La": 10, "N": 35, "O": 25, "Si": 26}, "structure": {"method": "A learned potential's quench, last relaxed in r²SCAN+rVV10 by our DFT code.", "cubic_cell_side_angstrom": 11.046, "positions_angstrom": {"Al": [[7.37, 5.88, 4.2], [3.44, 2.36, 2.8], [2.59, 1.6, 5.99], [10.56, 5.19, 4.75], [0.75, 10.78, 0.24], [2.79, 6.22, 8.4], [3.65, 10.6, 1.4]], "La": [[9.81, 1.9, 5.77], [5.86, 2.42, 7.63], [8.16, 9.52, 8.35], [9.01, 4.15, 2.01], [6.43, 8.52, 2.07], [1.65, 4.31, 0.06], [7.09, 1.02, 1.67], [4.93, 7.18, 6.05], [0.5, 7.42, 2.3], [1.39, 10.34, 4.16]], "N": [[6.09, 4.04, 9.29], [1.62, 7.59, 9.26], [1.93, 2.27, 9.29], [4.75, 9.29, 4.02], [9.19, 8.04, 6.54], [10.63, 6.29, 0.02], [10.07, 0.44, 3.89], [9.98, 5.45, 8.46], [10.43, 8.79, 4.18], [2.19, 3.29, 1.92], [4.53, 7.13, 2.52], [2.56, 2.83, 4.5], [5.97, 0.85, 4.24], [0.34, 6.49, 5.92], [3.37, 2.97, 6.97], [3.98, 8.23, 10.9], [10.86, 2.9, 3.38], [2.3, 6.59, 0.83], [2.22, 7.78, 4.19], [1.64, 10.49, 8.59], [4.71, 6.64, 8.8], [9.36, 1.81, 1.38], [8.02, 10.12, 5.15], [4.93, 5.38, 0.46], [5.11, 3.16, 2.66], [3.95, 9.16, 8.07], [3.33, 4.63, 9.31], [3.29, 5.42, 5.44], [8.16, 2.16, 9.94], [0.81, 8.89, 0.24], [0.83, 9.2, 6.65], [1.05, 5.28, 3.74], [3.63, 0.08, 5.81], [6.07, 11.01, 7.06], [3.5, 0.56, 2.98]], "O": [[6.33, 8.84, 9.69], [10.57, 4.11, 6.15], [10.38, 3.58, 10.66], [6.41, 5.54, 5.54], [5.42, 10.51, 1.22], [8.33, 9.95, 2.45], [9.98, 0.12, 7.49], [6.69, 8.41, 6.74], [9.09, 5.5, 3.94], [8.29, 4.96, 10.61], [2.61, 0.15, 10.98], [7.42, 7.67, 4.21], [10.66, 0.74, 10.38], [0.64, 0.41, 1.89], [7.59, 1.73, 6.12], [2.6, 7.33, 7.02], [2.7, 9.24, 2.17], [1.0, 0.9, 6.27], [1.49, 4.79, 7.8], [6.83, 5.41, 2.51], [6.81, 3.44, 0.82], [9.81, 8.53, 9.5], [7.59, 2.88, 3.59], [4.05, 0.71, 8.58], [5.21, 3.24, 5.3]], "Si": [[2.27, 8.0, 10.86], [6.05, 2.62, 4.02], [4.87, 8.28, 9.35], [7.85, 8.44, 5.63], [9.21, 10.04, 3.86], [4.45, 10.64, 7.34], [7.36, 3.61, 10.26], [10.68, 8.16, 5.85], [10.53, 1.4, 2.57], [4.48, 10.95, 4.24], [11.03, 5.28, 7.25], [6.92, 0.29, 5.63], [9.66, 1.97, 10.72], [11.0, 7.76, 10.16], [1.93, 6.29, 4.97], [0.47, 10.74, 7.38], [1.37, 3.61, 3.36], [2.54, 3.49, 8.33], [2.55, 0.71, 9.35], [5.76, 4.44, 1.68], [3.57, 8.29, 3.28], [2.14, 8.76, 7.86], [9.83, 5.17, 10.04], [4.91, 5.17, 9.71], [3.98, 6.73, 1.0], [3.62, 3.83, 5.48]]}}, "density": {"method": "The volume that VASP's r²SCAN+rVV10 gave after the learned potential's quench.", "known_error": "It was 4% from the measured density (root mean square) in 45 oxide glasses and dense films.", "g_per_cm3": 3.94}, "thermal_conductivity": {"method": "Calculated by the harmonic theory of Allen and Feldman, in r²SCAN+rVV10 without spin, by our plane-wave PAW DFT code. That relaxed the cell's atoms again at its volume, to 0.003 eV/Å, and found its force constants by perturbation theory, at 500 eV and Γ. They were interpolated to 4×4×4 wavevectors, with the long-ranged forces of the Born charges. A mode's diffusivity sums its couplings to the others by the heat flux, and we gave that sum's delta function a Gaussian's standard deviation of 1.5 meV, which is four spacings of the lower half of the modes. The modes have Bose–Einstein statistics, and the structure is frozen at every temperature. Anharmonicity, the long free paths of sound waves, any electrons' heat and a film's interfaces are left out.", "known_error": "It usually reads low, and it failed its check on films. For about 55 bulk oxide glasses at room temperature, it gave a median 0.8 of the measured value, and 0.65 to 1.1 for eight in ten. About a quarter of those were measured as diffusivities, which we multiplied by our own heat capacities. For 19 oxide and nitride films the median was 0.8 too, but that range was 0.5 to 1.6, and it predicted the changes between one laboratory's films no better than assuming none. In–Zn and In–Ga–Zn oxides read 0.45 to 0.75, and no oxide of Hf or Zr could be checked. Other temperatures are nearly unchecked, and the cold values can be much lower still, as Si₃N₄'s was at 100 K.", "at_300_k_w_per_m_k": 0.791, "along_x_y_and_z_at_300_k_w_per_m_k": [0.778, 0.901, 0.694], "by_temperature_w_per_m_k": {"100 K": 0.322, "150 K": 0.489, "200 K": 0.619, "250 K": 0.717, "300 K": 0.791, "400 K": 0.891, "500 K": 0.951, "600 K": 0.989}}, "dielectric_response": {"method": "Perturbation theory in r²SCAN+rVV10 by our DFT code, on a shifted 2×2×2 mesh, with the ions' part from the harmonic modes at Γ. One soft mode can dominate that part in a cell.", "known_error": "These weren't themselves checked against measurements. In 356 oxide cells both constants were a median 2% above those of a method in VASP, whose static constant erred by about 25% against measured oxides. That one was 1.6 to 1.8 times too high for five of nine films with much La or Zr, and only 0.4 to 0.6 of the four highest measured constants, those of Nb₂O₅, SrTa₂O₆, LaLuO₃ and a bismuth borate.", "electronic_dielectric_constant": 3.85, "static_dielectric_constant": 11.0, "mean_born_charges_e": {"Al": 2.74, "La": 3.98, "N": -2.48, "O": -2.16, "Si": 3.14}}, "run_times": ["r²SCAN+rVV10 relaxation, perturbation theory with a field and Allen–Feldman sums in our DFT code (103 atoms): 438 s on 16 vCPUs (AMD EPYC)."]}